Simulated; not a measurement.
{"formula": "BaMgSi", "space_group": "P4/nmm", "property": "vacancy", "of": {"defect": "Mg vacancy", "charge": 0}, "method": {"name": "r²SCAN supercell, relaxed in a fixed cell", "program": "dft", "known_error": "In 25 pure metals the vacancy's energy was 0.3 eV from the measured one on average and up to 1.1 eV off; no alloy or metallic compound was checked, and of magnetic compounds only two oxides, whose O vacancies were 0.3 and 0.9 eV too high."}, "notes": ["It is in a supercell of 48 atoms that repeats every 12.2 Å.", "Its cell was run without spin, so no moment was looked for. The defect shifts the Fermi level of so small a cell, so the energy can lie 0.5 eV above a lone defect's.", "In the compound the chemical potential of Mg is at most its element's, and wherever it is lower, the vacancy costs less by as much."], "caution": "Some of these results are doubtful; see the notes after them.", "structure": {"origin_choice": 2, "cell": {"a": 4.651, "c": 7.87}, "sites": [["Ba", "2c", 0.25, 0.25, 0.3381], ["Mg", "2a", 0.75, 0.25, 0], ["Si", "2c", 0.25, 0.25, 0.7976]], "relaxed_in": "r²SCAN", "starting_structure": "a measured one from the Crystallography Open Database"}, "values": {"formation_energy_with_its_atom_put_in_its_element_eV": 2.06, "the_same_with_no_atom_moved_eV": 2.42, "element_as": "hcp Mg (space group P6_3/mmc)", "change_of_net_moment_muB": null}, "ground_state": {"method": "r²SCAN", "program": "dft", "energy_above_hull_meV_per_atom": 0, "magnetic_order": "none"}, "notes_on_the_results": {"notes": ["The energy with no atom moved is rough, since it adds the gain by relaxing as found on the relaxation's coarser k-points.", "Relaxing moves the nearest atoms: 4 Si by 0.13 Å outwards; 4 Mg by 0.04 Å outwards.", "The final run's finer k-points raised the vacancy's energy by 0.11 eV, which is included. A learned potential (PET-OMat) gave DFT its first guess, and found no other low minimum by pushing the atoms around this vacancy.", "The remaining notes are on the crystal's structure and ground state.", "Learned potentials relaxed some other structures of this formula and put them higher, and DFT didn't calculate them, so one may still be lower."]}, "run_times": {"this_property": ["The learned potential PET-OMat, relaxations of a supercell with a vacancy (47 atoms, 1 defect position): 20 s on 16 vCPUs (Intel Xeon).", "r²SCAN relaxation in a fixed cell, 2 runs (16 k-points): 19 s (48 atoms, 5 steps) and 22 s (47 atoms, 4 steps) on 16 vCPUs (AMD EPYC).", "r²SCAN single point, 2 runs (6 atoms): 6 s (128 k-points) and 12 s (1,000 k-points) on 4 vCPUs (AMD EPYC).", "r²SCAN single point, 2 runs (47 atoms): 16 s (16 k-points) and 52 s (5×5×5 k-mesh) on 16 vCPUs (AMD EPYC).", "Together these used 36 vCPU-minutes.", "Its runs, timed or not, include those on the perfect crystal, but not any shared ones behind its element's energy."]}}